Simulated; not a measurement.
{"formula": "BaNiCo2Cl8", "space_group": "P-3", "property": "effective masses", "method": {"name": "r²SCAN+U without spin–orbit coupling or phonons, as the bare bands' conductivity masses, averaged over each edge's carriers at 300 K", "program": "The DFT code and BoltzTraP2 26.3.1"}, "notes": ["A carrier's mass is the harmonic mean over directions.", "The distance to the next band is the least at one k-point, among the states within 0.1 eV of the edge.", "A density-of-states mass is that of one band with both spins which would hold as many carriers.", "The moments are held in their order, which a real crystal may have lost at 300 K. Another order, even of nearly the same energy, can halve or double a heavy mass.", "These masses can depend strongly on the U, and with the same U two codes differed by a quarter in one of our tests. Real carriers in such a crystal may hop as small polarons, which are left out.", "Coordinates of k are in the reciprocal axes of the conventional cell.", "The remaining notes are on the crystal's structure and ground state.", "In our tests on five chlorides and bromides, the gap in r²SCAN with a U was up to 1.5 eV too narrow.", "r²SCAN+U can choose the wrong magnetic order, or give one to a crystal that really has none."], "caution": "Some of these results are doubtful; see the notes after them.", "values": {"electron_mass_mₑ": 14, "electron_masses_by_direction_mₑ": {"in the ab plane": 19, "along c": 9.7}, "electron_density_of_states_mass_mₑ": 12, "effective_density_of_conduction_states_at_300_K_per_cm3": 1.1e+21, "conduction_bottom_at": "near k = (0.38, −0.22, 0.38)", "distance_to_the_next_conduction_band_of_its_spin_eV": 0.0, "distance_to_the_conduction_bottom_of_the_other_spin_eV": 0.14, "hole_mass_mₑ": 6.0, "hole_masses_by_direction_mₑ": {"in the ab plane": 6.5, "along c": 5.2}, "hole_density_of_states_mass_mₑ": 8.9, "effective_density_of_valence_states_at_300_K_per_cm3": 6.7e+20, "valence_top_at": "near k = (0.03, 0.15, 0.08)", "distance_to_the_next_valence_band_of_its_spin_eV": 0.0, "distance_to_the_valence_top_of_the_other_spin_eV": 0.17}, "structure": {"cell": {"a": 6.21, "c": 8.582}, "sites": [["Ba", "1a", 0, 0, 0], ["Ni", "1b", 0, 0, 0.5], ["Co", "2d", "1/3", "2/3", 0.2748], ["Cl", "2d", "1/3", "2/3", 0.0104], ["Cl", "6g", 0.0168, 0.3157, 0.6702]], "relaxed_in": "r²SCAN+U (U = 2.4 eV on Ni and 2.3 eV on Co)", "starting_structure": "a calculated one from the Alexandria database"}, "ground_state": {"method": "r²SCAN+U", "program": "dft", "energy_above_hull_meV_per_atom": 60, "magnetic_order": "ferrimagnetic"}, "notes_on_the_results": {"notes": ["HSE06 puts the valence top at A, so the holes' masses may differ from these."], "on_the_method": {"known_error": "We have no test on magnets or on bands as narrow as its electrons' and holes', whose masses depend strongly on the functional and the U, and whose real carriers often hop as small polarons."}}, "run_times": {"this_property": ["r²SCAN+U single point with band energies, 6 runs (12 atoms, 144 k-points, spin-polarised): from 7 s (bands at 1 k-point) to 23 s (bands at 320 k-points) on 16 vCPUs (AMD EPYC), summing to 99 s.", "BoltzTraP2, band interpolation and Boltzmann transport (12 atoms, 16 bands, 531 irreducible k-points): 9 s on 4 vCPUs (AMD EPYC).", "Together these used 27 vCPU-minutes."]}}